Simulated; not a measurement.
{"formula": "NaFeBr4", "space_group": "P-42c", "property": "band gap", "method": {"name": "HSE06, without phonons or spin–orbit coupling", "program": "dft", "known_error": "In our tests on 44 magnetic insulators of 3d metals, HSE06 missed the measured gap, mostly an edge of absorption, by 0.7 eV on average, and was usually too wide."}, "notes": ["Whether the gap is direct is judged in the zone of the magnetic cell, which is 4 times as large as the crystal's primitive cell and folds its bands.", "Excitations within a partly filled d shell can absorb light far below this gap.", "The remaining notes are on the crystal's structure and ground state.", "r²SCAN+U+rVV10 can choose the wrong magnetic order, or give one to a crystal that really has none."], "values": {"band_gap_eV": 3.16, "gap_type": "direct", "least_direct_gap_eV": 3.16, "sizes_of_the_largest_moments_within_atomic_spheres_μB": {"Fe": 3.94, "Br": 0.13}}, "structure": {"cell": {"a": 5.868, "c": 12.158}, "sites": [["Na", "2e", 0, 0, 0], ["Fe", "2b", 0.5, 0, 0.25], ["Br", "8n", 0.2494, 0.2813, 0.6404]], "relaxed_in": "r²SCAN+U+rVV10 (U = 2.5 eV on Fe)", "starting_structure": "a calculated one from the Alexandria database"}, "ground_state": {"method": "r²SCAN+U+rVV10", "program": "dft", "energy_above_hull_meV_per_atom": 74, "band_gap_eV": 2.41, "magnetic_order": "antiferromagnetic"}, "notes_on_the_results": {"notes": ["The remaining notes are on the crystal's structure and ground state.", "Another structure of this formula, one built by analogy with a form of NaFeCl₄, in space group P2_12_12_1, lies 52 meV per atom below the crystal."]}, "run_times": {"this_property": ["HSE06 single point with band energies (48 atoms, 2 k-points, bands at 5 k-points, spin-polarised): 1.7 min on 32 vCPUs (Intel Xeon)."]}}